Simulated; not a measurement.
{"formula": "NiAuSn6", "space_group": "R-3", "property": "relaxed structure and formation energy", "method": {"name": "r²SCAN", "program": "dft", "known_error": "On alloys and other crystals with few anions or none in our tests, it missed measured formation enthalpies by 0.05 eV per atom and volumes by 1.5% on average. Its competing phases and elements may have used any of our builds. Put on one zero, their energies agreed within 0.13 meV per atom in nine of ten, but about one magnetic run in fifty ended in another state."}, "notes": ["A learned potential took the relaxation's first steps, and DFT finished it. No distortion of lower symmetry was looked for, except any that an order of spins or orbitals brings, so the crystal may be unstable against one.", "The values with spin–orbit coupling rest on a further run, with no atom moved. All the others leave it out.", "The hull is built from a list of measured and predicted phases of these elements, in the same method. Most of those were relaxed by a learned potential and then loosely by DFT, which in a few left the potential's cell as it was.", "In our tests the cohesive energies of 22 transition metals missed by 0.4 eV per atom on average, and a compound carries its elements' errors in proportion.", "The states at the Fermi level are averaged over about 0.1 eV.", "The formation energy is relative to ferromagnetic fcc Ni, fcc Au and grey Sn.", "Our list of phases has no other structure of this formula, so none was compared.", "r²SCAN puts grey tin, the reference for Sn, about 0.1 eV per atom too far below white tin, the metal (against the real difference in Mehl et al., arXiv:2010.07168). So a metal's formation energy can be about 0.1 eV too high for each Sn atom, as our fit to measured intermetallics also finds, with a wide scatter. That changes its energy above the hull only where elemental Sn is a competing phase."], "structure": {"cell": {"a": 6.415, "c": 16.162}, "sites": [["Ni", "3a", 0, 0, 0], ["Au", "3b", 0, 0, 0.5], ["Sn", "18f", 0.0317, 0.3981, 0.4149]], "relaxed_in": "r²SCAN", "before_relaxation": {"source": "a calculated one from the Alexandria database", "space_group": "R-3", "cell": {"a": 6.479, "c": 16.388}, "sites": [["Ni", "3a", 0, 0, 0], ["Au", "3b", 0, 0, 0.5], ["Sn", "18f", 0.0319, 0.3995, 0.4149]]}}, "values": {"formation_energy_eV_per_atom": 0.021, "energy_above_hull_meV_per_atom": 119, "cohesive_energy_eV_per_atom": 3.43, "band_gap_eV": 0.0, "states_at_fermi_level_per_eV_per_atom": 0.43, "unenhanced_sommerfeld_coefficient_mJ_per_K2_per_mol_of_atoms": 1.01, "density_g_per_cm3": 8.37, "volume_Å3_per_atom": 24.0, "magnetic_order": "none", "formation_energy_with_spin_orbit_eV_per_atom": 0.021, "band_gap_with_spin_orbit_eV": 0.0, "states_at_fermi_level_with_spin_orbit_per_eV_per_atom": 0.42, "dimensions_of_bonding": 3, "is_polar": false, "nearest_neighbours_Å": {"Ni–Sn": 2.53, "Au–Sn": 2.82}, "neighbours": {"Ni": "6 Sn at 2.53 Å [octahedron, angles 85 to 95°]", "Au": "6 Sn at 2.82 Å [octahedron, angles 82 to 98°]", "Sn": "1 Ni at 2.53 Å, 1 Au at 2.82 Å (Ni–Sn–Au 118°) and 3 Sn (1 at 3.16 and 2 at 3.18 Å)"}, "lowest_mixture_of_other_formulas": [{"formula": "NiAuSn2", "space_group": "P-3m1", "share_of_atoms": 0.5, "formation_energy_eV_per_atom": -0.196, "structure_is_from": "the Materials Project"}, {"formula": "Sn", "share_of_atoms": 0.5}], "energy_above_that_mixture_meV_per_atom": 119}, "notes_on_the_results": {"notes": ["No moments survive from a start with parallel spins."]}, "run_times": {"relaxation_and_ground_state": ["The learned potential PET-OMat, first guess at the structure, which DFT may not use (8 atoms): 5 s on 4 vCPUs (AMD EPYC).", "r²SCAN single point, 4 runs (8 atoms): from 12 s (6×6×6 k-mesh, light settings) to 30 s (8×8×8 k-mesh) on 4 vCPUs (Intel Xeon), summing to 85 s.", "r²SCAN relaxation (8 atoms, 6×6×6 k-mesh, 7 steps): 12 s on 16 vCPUs (Intel Xeon).", "r²SCAN single point with band energies (8 atoms, 6×6×6 k-mesh, bands at 172 k-points): 16 s on 16 vCPUs (Intel Xeon).", "r²SCAN single point with density of states (8 atoms, 98 k-points, 784-point k-mesh for the density of states): 11 s on 16 vCPUs (Intel Xeon).", "r²SCAN+SOC single point with density of states (8 atoms, 98 k-points, 784-point k-mesh for the density of states): 37 s on 16 vCPUs (Intel Xeon).", "Together these used 26 vCPU-minutes."]}}